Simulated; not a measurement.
{"formula": "RhSe2", "space_group": "Pa-3", "property": "the paramagnet's gap, local moments and mass enhancement, from its d electrons' repulsion", "method": {"name": "DFT+DMFT, starting from the crystal as relaxed in r²SCAN", "program": "w2dynamics 1.1.5; Quantum ESPRESSO 7.5; TRIQS 4.0.2", "settings": {"double_counting": "fixed", "kelvin": 600, "anion_u": true}, "run_in": "r²SCAN+DMFT at 600 K with a fixed double counting", "by_quantity": ["band gap, Sommerfeld coefficient: r²SCAN+DMFT at 600 K with a fixed double counting, paramagnetic"], "in_general": "Dynamical mean-field theory solves open d shells' density–density repulsion by quantum Monte Carlo, without magnetic order, spin–orbit coupling or correlations between atoms. It starts from DFT, with a fixed U lowering anions' p levels. U is from linear response (±0.5 eV), and J 70% of the atom's. Gaps are mostly within 1 eV of measurement (Fe₂O₃'s is nearly doubled), γ within about threefold. Some Mott insulators stay metallic. Its bands are r²SCAN's, or PBEsol's if that loop fails, lets a d count run away or loses a high spin. In our tests, whose pseudopotentials kept their model core charges, its gaps on r²SCAN's and PBEsol's bands differed by up to about 0.8 eV, either way. On r²SCAN's bands with those pseudopotentials, over a third of the high-spin oxides of Mn, Fe and Co didn't settle, and so got no values. On PBEsol's, the fluoride MnF₂'s gap is 2 to 4 eV too narrow. Quantum ESPRESSO gives the bands and U. TRIQS gives the orbitals and lattice sums, and w2dynamics the Monte Carlo, which TRIQS repeats. Our own scripts run the loop, fit the self-energy, and derive gaps, masses and γ.", "caveats": ["Peaks that lie over 1 eV away are rough, and may merge.", "A broad band may give none, though it holds many states. A lasting moment is the square root of the spin's correlation over an imaginary time of ħ/2kT.", "Hund's coupling, the double counting and the use of a U on anions were chosen here to suit measured gaps, masses and heat capacities, perhaps including this crystal's."]}, "values": {"paramagnet's_state_by_DMFT_(insulator_semimetal_bad_metal_damped_metal_or_Fermi_liquid)": "Fermi liquid", "paramagnet's_gap_by_DMFT_in_eV": 0, "magnetic_ions'_share_of_the_states_at_the_poorer_edge_of_the_gap_by_DMFT_taken_as_0_if_there_is_no_gap_or_a_wide_band_sets_it_in_%": 0, "mass_enhancement_by_DMFT": 1.2, "electronic_heat_capacity_coefficient_γ_by_DMFT_per_formula_unit_in_mJ/(mol_K²)": 6.3, "paramagnet's_largest_lasting_local_moment_along_one_axis_by_DMFT_in_μB": 0.2, "largest_instantaneous_local_moment_along_one_axis_by_DMFT_in_μB": 1.23}, "structure": {"cell": {"a": 6.049}, "sites": [["Rh", "4a", 0, 0, 0], ["Se", "8c", 0.3778, 0.3778, 0.3778]], "relaxed_in": "r²SCAN", "starting_structure": "a calculated one from the Materials Project"}, "notes_on_the_results": {"notes": ["DFT+DMFT of the paramagnet at 600 K, by w2dynamics and TRIQS on Quantum ESPRESSO's r²SCAN bands without spin (with a GGA's pseudopotentials, remade without their model core charges). The p levels are lowered by a fixed U, from linear response in other compounds: 3 eV on Se. The d shells have U from linear response in PBEsol and J at 70% of the free atom's: 5.1 and 0.67 eV for Rh. The double counting is fixed at the bands' own d counts, which holds the shells near those, in place of the density's feedback.", "The paramagnet has no gap. Within a few kT of the Fermi level it has 0.70 states per eV per atom, against 0.75 in the bands. Its quasiparticles are 1.19 times as heavy as band electrons. Without that mass, but shifted by the self-energy and interpolated onto a finer mesh, their bands would have 0.75 states per eV per atom over about 0.1 eV at the Fermi level, or 2.3 per formula unit. With the mass, that gives a γ of 6.3 mJ/(mol K²) per formula unit, or 2.1 per atom, to which phonons would add. Those shifted bands' states are 52% Rh d, and the mass is the mean over them of each orbital's own, which is 1 − Im Σ/ω at the first Matsubara frequency, with 1 for the rest. With neither the mass nor the shift, the same sum gives 2.2 states per eV per formula unit, and a γ of 5.3. The quasiparticles are long-lived, with no lasting moment of over 1.0 μB, so it is a Fermi liquid. Their scattering rate, as a half-width, is 0.1 kT. Extrapolated to zero frequency, −Im Σ keeps 30% of its value at the first Matsubara frequency. They count as short-lived beyond 50%, if that rate is also over 0.5 kT.", "Rh's d shell holds 8.18 electrons with its share of the bonds (8.15 in the bands), and that number fluctuates by ±0.81. Electrons in each orbital, lowest level first, with its mass enhancement: t₂g 1.89 (1.16) × 2; t₂g 1.92 (1.15); eg 1.24 (1.40) × 2.", "Rh's moment is 1.23 μB at any instant, as a root mean square along one axis, and 0.18 μB of that lasts rather than being screened. Independent electrons with these occupations would have 1.11 μB at any instant. Its d states peak at about −2.9 and +0.0 eV from the Fermi level. Peaks that lie over 1 eV away are rough, and may merge. A broad band may give none, though it holds many states. A lasting moment is the square root of the spin's correlation over an imaginary time of ħ/2kT. In a Fermi liquid it shrinks on cooling, and under about 0.15 μB it can't be told from zero."]}, "run_times": {"this_calculation": ["Quantum ESPRESSO, DFPT@PBEsol linear-response Hubbard U with its ground state (12 atoms, 1 perturbed atom, coarse k- and q-meshes): 55 s on 16 vCPUs (AMD EPYC)."]}}